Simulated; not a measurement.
{"formula": "Sr6FeTi3O14", "space_group": "P4mm", "property": "magnetic moments under pressure", "method": {"name": "r²SCAN+U (U = 2.5 eV on Fe and 1.4 eV on Ti), from cells of slightly less and more volume with the shape and atoms relaxed, at 0 K", "program": "dft", "known_error": "In our tests of r²SCAN on three strongly magnetic metals, the net moment's fall with pressure was within 12% of the measured one in two of them, but three times too small in YFe₂, and in 29 crystals whose d ln m/d ln V was 1 or more, another meta-GGA found no magnetic order in half, and typically differed by a factor of two in the rest."}, "notes": ["The remaining notes are on the crystal's structure and ground state.", "r²SCAN+U can choose the wrong magnetic order, or give one to a crystal that really has none."], "caution": "The crystal's structure or ground state is in some doubt; see the notes after the results.", "values": {"log_moment_slope_with_log_volume": 0.25, "hydrostatic_bulk_modulus_GPa": 150}, "structure": {"cell": {"a": 3.899, "c": 20.251}, "sites": [["Sr", "1a", 0, 0, 0], ["Sr", "1a", 0, 0, 0.1857], ["Sr", "1a", 0, 0, 0.3716], ["Sr", "1b", 0.5, 0.5, 0.5039], ["Sr", "1b", 0.5, 0.5, 0.6816], ["Sr", "1b", 0.5, 0.5, 0.8681], ["Fe", "1a", 0, 0, 0.588], ["Ti", "1a", 0, 0, 0.781], ["Ti", "1b", 0.5, 0.5, 0.0876], ["Ti", "1b", 0.5, 0.5, 0.284], ["O", "1a", 0, 0, 0.4934], ["O", "1a", 0, 0, 0.6827], ["O", "1a", 0, 0, 0.8773], ["O", "1b", 0.5, 0.5, 0.1856], ["O", "1b", 0.5, 0.5, 0.3803], ["O", "1b", 0.5, 0.5, 0.9908], ["O", "2c", 0.5, 0, 0.0888], ["O", "2c", 0.5, 0, 0.2825], ["O", "2c", 0.5, 0, 0.5891], ["O", "2c", 0.5, 0, 0.7798]], "relaxed_in": "r²SCAN+U (U = 2.5 eV on Fe and 1.4 eV on Ti)", "starting_structure": "a calculated one from the Materials Project"}, "ground_state": {"method": "r²SCAN+U", "program": "dft", "energy_above_hull_meV_per_atom": 3, "magnetic_order": "ferromagnetic", "kind_of_order_is_decided_in_this_method": false}, "notes_on_the_results": {"notes": ["With 2% less and more volume (steps of 0.02 in ln V), and the shape and atoms relaxed, in the same magnetic order, the pressure changes by +3.14 and −2.85 GPa, which is a bulk modulus of 150 GPa. Each 1% of volume changes a by 0.33% and c by 0.33%.", "The integral of the spin density's size, which is 0.18 μB per atom, changes by −0.48% when squeezed and by +0.50% when stretched, so d ln m/d ln V is 0.25. The net moment doesn't change.", "The remaining notes are on the crystal's structure and ground state.", "The magnetic order is undecided, since the lowest states are too close to rank with confidence.", "The Fe ions lie on a symmetry axis and, by a rough count from the net moment, may have their d level partly filled, and no run started from a Jahn–Teller distortion that alternates from ion to ion. So r²SCAN+U could have missed a gap that needs such a distortion, or an order of the orbitals or charges.", "The crystal comes out as a metal with its U, which suits insulators: a U favours moments, and an order of charges or orbitals that would open a gap can be missed."]}, "run_times": {"this_property": ["r²SCAN+U relaxation in a fixed cell, 5 runs (24 atoms, 324 k-points, spin-polarised): from 91 s (4 steps) to 3.0 min (6 steps) on 16 vCPUs (AMD EPYC), summing to 11 min."]}}